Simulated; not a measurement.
{"formula": "HfTi2NiPd3As4", "space_group": "Pm", "property": "Bader charges", "method": {"name": "r²SCAN, with Bader's analysis of the density", "program": "our DFT code", "known_error": "In our tests on over 100 crystals, our DFT code's and VASP's mean charges of an element differed by 0.01 e in the median, and by about 0.3 e at most, in perchlorates, where our DFT code's match a calculation with all the electrons."}, "notes": ["Sites are numbered by element in the order of the structure's list, and are given only where an element's atoms differ by 0.05 e or more.", "A Bader charge is not an oxidation state: in a salt it's usually smaller, and in an alloy it also counts how the atoms share the space.", "Our own script averages the atoms' charges, and gives any maximum of the density on a bond between two like atoms of a non-metal or metalloid to those atoms.", "Electrons between the atoms, as in an electride, count as an atom's unless the density has a maximum there.", "The values leave out spin–orbit coupling."], "structure": {"cell": {"a": 6.404, "b": 3.773, "c": 7.554, "beta": 92.29}, "sites": [["Hf", "1a", 0, 0, 0], ["Ti", "1a", 0.4986, 0, 0.1255], ["Ti", "1b", 0.9193, 0.5, 0.628], ["Ni", "1b", 0.3053, 0.5, 0.875], ["Pd", "1a", 0.1006, 0, 0.381], ["Pd", "1a", 0.5955, 0, 0.7408], ["Pd", "1b", 0.8221, 0.5, 0.2529], ["As", "1a", 0.2025, 0, 0.698], ["As", "1a", 0.6811, 0, 0.4313], ["As", "1b", 0.2393, 0.5, 0.1867], ["As", "1b", 0.6953, 0.5, 0.936]], "relaxed_in": "r²SCAN", "starting_structure": "a calculated one from the Open Quantum Materials Database"}, "values": {"mean_charges_e": {"Hf": 1.68, "Ti": 1.47, "Ni": -0.15, "Pd": -0.42, "As": -0.8}, "charges_of_unlike_sites_e": {"Ti1": 1.44, "Ti2": 1.5, "Pd1": -0.34, "Pd2": -0.39, "Pd3": -0.52, "As1": -0.83, "As2": -0.48, "As3": -0.92, "As4": -0.99}, "mean_basin_volumes_Å3": {"Hf": 13.4, "Ti": 10.6, "Ni": 13.1, "Pd": 17.9, "As": 20.2}}, "ground_state": {"method": "r²SCAN", "program": "our DFT code", "energy_above_hull_meV_per_atom": 38, "magnetic_order": "none"}, "run_times": {"this_property": ["Our DFT code, r²SCAN single point with Bader charges (11 atoms, 480 k-points): 31 s on 16 vCPUs (Intel Xeon)."]}}